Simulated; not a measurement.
{"material": "amorphous HfO₂", "defect": "interstitial Ru", "method": "These results are calculated by density functional theory, in the hybrid HSE06 unless a key names another functional. The film is modelled by 6 periodic cells, with no surface, which were chosen from 12 for a low energy and a wide gap. First the learned potential PET-MAD-S 1.6 quenched them from the melt at about 70 K/ps, with springs to keep hot anions from pairing. r²SCAN then aged each by keeping whichever of over 100 local disturbances lowered it, and r²SCAN+rVV10 relaxed it to zero stress. Plain r²SCAN then relaxed its atoms once more. Each site is a random hollow of a cell. The film only relaxes about the defect, and isn't melted or annealed with it, so an impurity that was there during growth may be bonded otherwise. The search can move the defect by a bond or more, and to another place at each charge. Our plane-wave PAW DFT code relaxed each charge at fixed volume and spin, first in r²SCAN (500 eV) from distorted starts and from the neighbouring charges' structures, and then in HSE06 (450 eV) from the best of those, at Γ. Spin–orbit coupling and zero-point motion are left out. Charged cells have Kumagai and Oba's correction, and vertical levels that of Gake et al., both in our own code, with the film's dielectric constants from perturbation theory in r²SCAN, at Γ in one to three of its cells.", "known_error": "In our tests, mostly on vacancies, H and main-group guests in oxides and nitrides, a site's thermodynamic level in HSE06 moved by 0.05 eV in VASP at the same structures (root mean square), by 0.2 in a cell four times as large, and by 0.2 with 60% more starts, which moved a mean of six sites by 0.1. Most hardly moved, and a few by 1 eV or more. Those starts moved HSE06's vertical levels by 0.4 eV, and formation energies in both HSE06 and r²SCAN by 0.2, apart from two sites in Si₃N₄. Where we compared them, HSE06's gaps of such cells lay from about 1.5 eV under measured ones (SiO₂ and AlN) to about 1 over (Nb₂O₅), so whether a level near an edge is in a real film's gap isn't settled.", "check_against_measurements": "In HSE06, eleven vertical levels in amorphous oxides were 0.9 eV from measured absorption, photoemission and detrapping energies (root mean square), which misses our bar of 0.6, though an absorption also has the attraction that these leave out. The error in a change was 1.2 eV, against 2.1 for predicting none. HSE06's thermodynamic levels in two silicate glasses failed against redox potentials in melts: under 80% of pairs were in order, and changes were worse than predicting none. A melt compensates each charge and these cells don't, and the errors follow the defect's charge, by about 1 eV for each unit.", "definitions": "A level is the Fermi level at which two relaxed charges are equal in energy, whatever barrier lies between them. A vertical level keeps the atoms of its first charge, and has no attraction between electron and hole. Each method's edges are its own highest filled and lowest empty levels of the same cell with nothing added. They can be tail states, and they and the film's own traps can lie on the miscoordinated atoms that a fast quench leaves. U is the level at which a charge gains an electron less that at which it loses one. It is given only at sites where every carrier is on or beside the defect, and the spin on the Ru changes in both steps with no bond between anions made or broken, so its mean needn't be the difference of the mean levels. A carrier counts as spread if under about half of it lies in a sphere of 15 atoms' volume. So small a cell can't hold a shallow, hydrogen-like state. A state with no unpaired electron is spin-restricted. Each method has its own state of each charge, which is the lowest that it found, except that one with a spread carrier has to be 0.7 eV lower to count, and one with a carrier trapped elsewhere 0.5 eV. Charges that weren't tried can be lower, as the film itself can trap further carriers. A bond is any contact within 0.45 Å of the covalent radii's sum that no third atom bridges at over 80°. Formation energies have the Fermi level at the method's own valence edge, and exchange atoms with hcp Ru. They leave out what the glass itself gained, where undoing the defect shows a gain. If the Ru held all the change, its formal valence would be the charge. An atom's spin or share is that in its Voronoi cell.", "charges_tried": ["+4", "+3", "+2", "+1", "0"], "charges_left_out_as_too_large_for_the_cell": ["+6", "+5"], "site": "3 of 6", "place_angstrom": [4.18, 7.22, 6.93], "the_host_cells_atoms_by_number_of_bonds_in_r2scan": {"Hf": {"5": 1, "6": 13, "7": 21, "8": 1}, "O": {"2": 1, "3": 49, "4": 21, "5": 1}}, "structure_before_relaxing_made_from_the_r2scan_host": {"lattice_angstrom": [[10.938, -0.028, -0.03], [-0.025, 11.198, -0.152], [-0.032, -0.155, 10.97]], "positions_angstrom": {"Hf1": [6.68, 6.66, 3.52], "Hf2": [5.98, 1.16, 1.39], "Hf3": [10.53, 9.28, 6.73], "Hf4": [8.79, 0.35, 9.76], "Hf5": [5.12, 8.15, 1.07], "Hf6": [5.06, 5.29, 9.14], "Hf7": [2.03, 9.23, 1.51], "Hf8": [10.78, 1.2, 7.3], "Hf9": [0.88, 11.02, 4.26], "Hf10": [2.1, 4.07, 8.31], "Hf11": [7.64, 8.37, 9.2], "Hf12": [6.44, 10.15, 6.79], "Hf13": [2.28, 2.23, 1.56], "Hf14": [10.41, 8.07, 0.11], "Hf15": [1.04, 5.84, 5.53], "Hf16": [5.57, 2.1, 8.78], "Hf17": [10.15, 6.3, 8.27], "Hf18": [4.31, 5.18, 5.21], "Hf19": [4.87, 4.41, 1.29], "Hf20": [6.79, 6.37, 6.71], "Hf21": [10.22, 4.42, 2.96], "Hf22": [9.7, 7.99, 3.35], "Hf23": [2.2, 5.89, 10.92], "Hf24": [1.15, -0.02, 10.28], "Hf25": [4.48, 10.11, 9.85], "Hf26": [7.17, 3.62, 3.73], "Hf27": [3.73, 8.35, 4.34], "Hf28": [1.99, 2.65, 5.27], "Hf29": [8.8, 1.16, 4.87], "Hf30": [8.14, 5.59, 0.51], "Hf31": [3.17, 10.43, 6.83], "Hf32": [6.45, 10.24, 3.34], "Hf33": [9.12, 10.87, 1.59], "Hf34": [5.0, 1.33, 5.14], "Hf35": [8.44, 3.49, 8.12], "Hf36": [10.64, 3.07, 10.77], "O37": [4.13, 3.11, 4.81], "O38": [10.12, 0.3, 3.44], "O39": [2.72, 10.81, 8.86], "O40": [5.93, 8.7, 10.24], "O41": [3.45, 8.84, 10.97], "O42": [2.77, 8.72, 6.07], "O43": [6.44, 3.84, 8.11], "O44": [6.55, 6.6, 8.76], "O45": [6.88, 2.2, 5.1], "O46": [9.47, 10.98, 6.2], "O47": [2.85, 4.48, 1.15], "O48": [9.28, 4.02, 1.08], "O49": [10.67, 6.25, 3.95], "O50": [9.57, 6.83, 1.56], "O51": [7.49, 10.39, 8.51], "O52": [5.23, 0.78, 10.31], "O53": [7.72, 0.53, 11.42], "O54": [2.3, 9.81, 3.5], "O55": [0.19, 7.32, 6.65], "O56": [2.79, 6.46, 4.64], "O57": [10.61, 10.83, 8.56], "O58": [3.47, 7.97, 2.3], "O59": [5.57, 10.28, 1.34], "O60": [8.95, 9.64, -0.3], "O61": [5.37, 0.91, 7.2], "O62": [8.14, 7.46, 4.57], "O63": [7.1, 8.33, 7.02], "O64": [10.7, 9.17, 4.68], "O65": [1.09, 4.36, 10.06], "O66": [9.1, 3.02, 3.86], "O67": [0.47, 6.8, 9.77], "O68": [8.19, 9.33, 2.62], "O69": [4.89, 10.07, 5.2], "O70": [5.29, 7.09, 5.11], "O71": [1.27, 7.32, 1.15], "O72": [0.41, 4.92, 7.39], "O73": [1.51, 1.97, 10.61], "O74": [8.54, 5.43, 7.22], "O75": [4.37, 6.29, 0.14], "O76": [7.69, 0.67, 2.88], "O77": [10.01, 2.09, 9.04], "O78": [4.01, 3.38, 8.98], "O79": [9.32, 4.5, 9.63], "O80": [0.77, 4.07, 4.46], "O81": [5.13, 5.16, 3.13], "O82": [9.46, 8.28, 8.15], "O83": [4.26, 2.41, 1.27], "O84": [7.54, 1.86, 9.11], "O85": [6.68, 6.8, 1.4], "O86": [0.9, 9.48, -0.3], "O87": [7.26, 10.9, 5.1], "O88": [6.61, 5.03, 5.09], "O89": [9.15, 2.34, 6.62], "O90": [2.61, 4.49, 6.27], "O91": [5.66, 8.41, 3.12], "O92": [1.95, 1.58, 3.46], "O93": [3.05, 0.81, 5.67], "O94": [2.23, 11.33, 0.97], "O95": [5.2, 0.71, 3.31], "O96": [0.23, 1.56, 5.35], "O97": [3.02, 5.78, 8.99], "O98": [1.09, 10.68, 6.47], "O99": [4.92, 5.58, 7.08], "O100": [10.31, 0.84, 0.31], "O101": [0.56, 3.38, 1.78], "O102": [10.72, 9.29, 1.93], "O103": [6.3, 4.62, -0.23], "O104": [8.11, 5.24, 2.87], "O105": [4.79, 9.66, 7.92], "O106": [6.48, 3.09, 1.97], "O107": [8.74, 6.89, 10.13], "O108": [1.59, 2.31, 7.4], "Ru109": [4.18, 7.22, 6.93]}}, "gap_in_hse06_ev": 5.76, "gap_in_r2scan_ev": 4.62, "levels": [{"charges": "+4/+3", "above_valence_edge_in_hse06_ev": 1.07, "below_conduction_edge_in_hse06_ev": 4.69, "above_valence_edge_in_r2scan_ev": 0.47}, {"charges": "+3/+2", "above_valence_edge_in_hse06_ev": 2.36, "below_conduction_edge_in_hse06_ev": 3.39, "above_valence_edge_in_r2scan_ev": 1.74}, {"charges": "+2/+1", "above_valence_edge_in_hse06_ev": 2.8, "below_conduction_edge_in_hse06_ev": 2.95, "above_valence_edge_in_r2scan_ev": 2.03}, {"charges": "+1/0", "above_valence_edge_in_hse06_ev": 3.61, "below_conduction_edge_in_hse06_ev": 2.15, "above_valence_edge_in_r2scan_ev": 2.68}], "vertical_levels": [{"from_charge": "+4", "to_charge": "+3", "above_valence_edge_in_hse06_ev": 2.55, "below_conduction_edge_in_hse06_ev": 3.21}, {"from_charge": "+3", "to_charge": "+4", "above_valence_edge_in_hse06_ev": -0.04, "below_conduction_edge_in_hse06_ev": 5.79, "notes_on_hse06": ["Here it lies within the valence band."]}, {"from_charge": "+3", "to_charge": "+2", "above_valence_edge_in_hse06_ev": 3.2, "below_conduction_edge_in_hse06_ev": 2.56}, {"from_charge": "+2", "to_charge": "+3", "above_valence_edge_in_hse06_ev": 0.33, "below_conduction_edge_in_hse06_ev": 5.42}, {"from_charge": "+2", "to_charge": "+1", "above_valence_edge_in_hse06_ev": 3.69, "below_conduction_edge_in_hse06_ev": 2.06}, {"from_charge": "+1", "to_charge": "+2", "above_valence_edge_in_hse06_ev": 1.89, "below_conduction_edge_in_hse06_ev": 3.87}, {"from_charge": "+1", "to_charge": "0", "above_valence_edge_in_hse06_ev": 4.71, "below_conduction_edge_in_hse06_ev": 1.05}, {"from_charge": "0", "to_charge": "+1", "above_valence_edge_in_hse06_ev": 2.4, "below_conduction_edge_in_hse06_ev": 3.36}], "u_by_charge_in_hse06_ev": {"+3": 1.29, "+2": 0.44, "+1": 0.81}, "states_in_hse06": [{"charge": "+4", "unpaired_electrons": 2, "carriers": "on or beside the defect", "lowest_of_the_charges_tried_at_fermi_levels": "below 1.07 eV", "formation_energy_in_r2scan_ev": -3.59, "correction_included_in_hse06_ev": 2.49, "bonds_of_the_added_Ru": "O at 1.75, O at 1.90, O at 1.95, O at 1.98 Å", "atoms_with_most_spin": [{"atom": "Ru109", "spin": 1.48}, {"atom": "O42", "spin": 0.18, "from_the_added_atom_angstrom": 1.7, "bonds": "Ru at 1.75, Hf at 2.14 Å"}, {"atom": "O67", "spin": 0.13, "from_the_added_atom_angstrom": 2.0, "bonds": "Ru at 1.95, Hf at 2.12, Hf at 2.25, Hf at 2.65 Å"}], "other_minima": [{"uncorrected_energy_over_this_in_hse06_ev": 0.16, "unpaired_electrons": 4}], "unpaired_electrons_tried_in_either_method": [0, 2, 4], "starts": {"HSE06": 2, "r²SCAN": 27}, "largest_force_ev_per_angstrom": 0.042, "relaxed_positions_of_atoms_that_moved_over_0.15_angstrom": {"Hf17": [9.98, 6.14, 8.32], "Hf23": [2.28, 5.82, 11.08], "Hf25": [4.5, 10.17, 10.01], "Hf31": [3.18, 10.63, 6.98], "O39": [2.76, 10.99, 8.95], "O42": [2.79, 8.53, 7.01], "O44": [6.74, 6.51, 8.76], "O55": [0.51, 7.42, 6.82], "O56": [2.77, 6.57, 4.78], "O61": [5.18, 0.93, 7.2], "O63": [6.91, 8.33, 7.05], "O67": [0.63, 7.07, 9.44], "O69": [4.6, 9.92, 5.43], "O78": [3.97, 3.53, 9.05], "O82": [9.31, 8.07, 7.9], "O84": [7.46, 1.77, 8.99], "O87": [7.06, 10.9, 5.1], "O97": [2.94, 5.99, 8.96], "O105": [4.78, 9.81, 8.08], "O107": [8.89, 6.89, 10.11], "Ru109": [2.01, 7.42, 8.11]}}, {"charge": "+3", "unpaired_electrons": 3, "carriers": "on or beside the defect", "lowest_of_the_charges_tried_at_fermi_levels": "above 1.07 eV and below 2.36 eV", "formation_energy_in_r2scan_ev": -3.12, "correction_included_in_hse06_ev": 1.6, "bonds_of_the_added_Ru": "O at 1.93, O at 1.95, O at 2.01, O at 2.06 Å", "atoms_with_most_spin": [{"atom": "Ru109", "spin": 2.35}, {"atom": "O42", "spin": 0.21, "from_the_added_atom_angstrom": 1.9, "bonds": "Ru at 1.93, Hf at 2.07, Hf at 2.38 Å"}, {"atom": "O67", "spin": 0.13, "from_the_added_atom_angstrom": 2.0, "bonds": "Ru at 2.01, Hf at 2.10, Hf at 2.27, Hf at 2.57 Å"}, {"atom": "O97", "spin": 0.12, "from_the_added_atom_angstrom": 2.1, "bonds": "Ru at 2.06, Hf at 2.21, Hf at 2.24, Hf at 2.25 Å"}], "unpaired_electrons_tried_in_either_method": [1, 3, 5], "starts": {"HSE06": 1, "r²SCAN": 24}, "largest_force_ev_per_angstrom": 0.016, "relaxed_positions_of_atoms_that_moved_over_0.15_angstrom": {"Hf3": [10.37, 9.35, 6.73], "Hf17": [10.0, 6.16, 8.32], "O42": [2.91, 8.43, 6.57], "O44": [6.71, 6.54, 8.74], "O54": [2.26, 9.7, 3.62], "O55": [0.45, 7.47, 6.7], "O67": [0.66, 7.05, 9.41], "O69": [4.7, 10.01, 5.35], "O78": [3.99, 3.52, 9.04], "O82": [9.33, 8.1, 7.95], "O87": [7.1, 10.93, 5.1], "O97": [3.05, 6.02, 8.92], "O105": [4.78, 9.77, 8.04], "Ru109": [1.96, 7.46, 7.94]}}, {"charge": "+2", "unpaired_electrons": 4, "carriers": "on or beside the defect", "lowest_of_the_charges_tried_at_fermi_levels": "above 2.36 eV and below 2.80 eV", "formation_energy_in_r2scan_ev": -1.38, "correction_included_in_hse06_ev": 0.95, "bonds_of_the_added_Ru": "O at 2.01, O at 2.04, O at 2.23 Å", "atoms_with_most_spin": [{"atom": "Ru109", "spin": 3.33}, {"atom": "O42", "spin": 0.19, "from_the_added_atom_angstrom": 2.0, "bonds": "Ru at 2.01, Hf at 2.01, Hf at 2.15 Å"}, {"atom": "O97", "spin": 0.15, "from_the_added_atom_angstrom": 2.0, "bonds": "Ru at 2.04, Hf at 2.18, Hf at 2.18, Hf at 2.21 Å"}, {"atom": "O55", "spin": 0.14, "from_the_added_atom_angstrom": 2.2, "bonds": "Hf at 2.11, Hf at 2.15, Ru at 2.23, Hf at 2.31 Å"}], "unpaired_electrons_tried_in_either_method": [0, 2, 4], "starts": {"HSE06": 1, "r²SCAN": 16}, "largest_force_ev_per_angstrom": 0.036, "relaxed_positions_of_atoms_that_moved_over_0.15_angstrom": {"O42": [2.88, 8.67, 6.28], "O55": [0.42, 7.38, 6.76], "O67": [0.57, 6.9, 9.68], "O82": [9.39, 8.17, 8.03], "Ru109": [2.4, 7.43, 7.78]}}, {"charge": "+1", "unpaired_electrons": 3, "carriers": "on or beside the defect", "lowest_of_the_charges_tried_at_fermi_levels": "above 2.80 eV and below 3.61 eV", "formation_energy_in_r2scan_ev": 0.65, "correction_included_in_hse06_ev": 0.38, "bonds_of_the_added_Ru": "O at 2.03, O at 2.13, O at 2.32 Å", "atoms_with_most_spin": [{"atom": "Ru109", "spin": 2.65}, {"atom": "O42", "spin": 0.12, "from_the_added_atom_angstrom": 2.0, "bonds": "Hf at 1.98, Ru at 2.03, Hf at 2.08 Å"}], "other_minima": [{"uncorrected_energy_over_this_in_hse06_ev": 0.07, "unpaired_electrons": 3}], "unpaired_electrons_tried_in_either_method": [1, 3, 5], "starts": {"HSE06": 2, "r²SCAN": 16}, "largest_force_ev_per_angstrom": 0.006, "relaxed_positions_of_atoms_that_moved_over_0.15_angstrom": {"Ru109": [2.35, 7.42, 7.63]}}, {"charge": "0", "unpaired_electrons": 2, "carriers": "on or beside the defect", "lowest_of_the_charges_tried_at_fermi_levels": "above 3.61 eV", "formation_energy_in_r2scan_ev": 3.33, "bonds_of_the_added_Ru": "O at 2.07, O at 2.25, O at 2.38, Hf at 2.79 Å", "atoms_with_most_spin": [{"atom": "Ru109", "spin": 1.84}], "unpaired_electrons_tried_in_either_method": [0, 2, 4], "starts": {"HSE06": 1, "r²SCAN": 15}, "largest_force_ev_per_angstrom": 0.049, "relaxed_positions_of_atoms_that_moved_over_0.15_angstrom": {"O42": [2.72, 8.59, 6.15], "O55": [-0.14, 7.19, 6.45], "O67": [0.6, 6.99, 9.55], "Ru109": [1.75, 7.75, 7.77]}}]}